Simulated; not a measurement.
{"series": "Guests put into the same voids of amorphous Ta₂N, in which only the guest changes", "guest": "Y", "host": "amorphous Ta₂N", "what": "One extra Y atom, put in turn into each cell's roomiest void and the roomiest that lies 4.5 Å or more from that, and the lowest way that was found out of the place in which it comes to rest. That can be the site of a host atom, which it has pushed away. These are single hops, often uphill or with neighbours moving too, and not a path across the film.", "method": "Plane-wave PAW DFT in our DFT code, in neutral cells at the host's own lattice, with a Gaussian smearing of 0.1 eV and no vibrational terms. r²SCAN relaxed the atoms to about 0.025 eV/Å, and ran climbing-image elastic bands to 0.06, at the one k-point (¼, ¼, ¼) and without the program's default test that a top has only one unstable direction. Its energies are single points with a search for lower electronic states, on a shifted 2×2×2 mesh, with a smooth cutoff centred on 510 eV, and are extrapolated to no smearing. PBEsol and RPBE have the same structures, scaled to the host's volume in that functional, with no relaxation or search of their own, so a very low barrier can come out negative. They start from r²SCAN's state, or for a foreign guest from V to Ni afresh, with a moment on it.", "search": "The learned potential PET-MAD-S 1.6 let the guest fall, up to six times, to any lower state that it found within 2 Å or behind a barrier under 0.3 eV. It then pulled it in up to 16 directions until it rested in a well 2 Å or more away, and relaxed up to six of those paths. r²SCAN ran up to four of the lowest. From r²SCAN's start, another learned potential then made bands to up to 32 points around the guest, and r²SCAN ran up to three of the lowest. Where r²SCAN met a lower start, both searches proposed again from there, for up to six rounds in all. r²SCAN's lowest band from the last start that moves the guest 1.8 Å or more is given, with any that ends in a well preferred.", "definitions": "The solution energy is the cell's with the guest, less the host's and that of an atom of the guest's element. Where the host relaxed to a lower state once the guest was taken out, that state is the reference (host_settled_by_eV). The barrier is the path's top over its start, and the top over the element is the sum of those two. Any settling of the glass along the path counts in its top and end. An element's reference is its crystal, relaxed in each functional: hexagonal close-packed Y (μB an atom: 0.7 in r²SCAN, though the real metal is no magnet). A rate is (kT/h) exp(−barrier/kT), with that prefactor assumed, for a guest that is already at the start. It ignores the hop back, and so is no rate of diffusion. Neighbours lie within 0.45 Å of the sum of the two covalent radii. Charges and volumes are Bader's, and are null where the program warned of unstable basins at or beside the guest, and for Be, whose charges proved erratic. Moments are Hirshfeld's, and in a host that is otherwise no magnet a small one on the cell alone may be an artefact. atoms_near lists those within 3.6 Å of the guest, by their x, y and z from it in Å. band is at the one k-point, and gives each image's distance of the guest from its start in Å, and its energy in eV. Of the other bands, an unfinished one was usually stopped as too high, so its top is no saddle, and one to no well ends under 0.05 eV below its top. band's_warnings are the program's own codes. estimated_change_at_a_relaxed_volume_eV comes from the pressures and the bulk modulus, and isn't included in any value.", "lab_check": "This missed its check. It rests on three loose measurements of Cu's activation energy, with a mark of 25% on average. The last probably includes the energy of solution, and our mean top over the element is 58% under it. We found no value that we could use for amorphous Ta–N, Ta–Si–N, Ti–Si–N, W–N or a carbide. In 32 scored cases in metallic glasses the same barrier was on average 53% off, and too low in all. So these single hops' barriers and rates shouldn't be taken for those of long-range diffusion. No solution energy was checked.", "known_errors": "Sites differ, so in nitrides and carbides a case's mean solution energy has a standard error of about 0.24 eV (34% of its typical size), and its mean barrier one of 0.23 eV (18%). In other hosts those are 0.16 eV (26%) and 0.18 eV (16%). A missed path leaves a barrier too high, and a missed site leaves a solution energy too high and usually its barrier too low. A settling of the glass that no run exposed counts as binding, and leaves a solution energy too low. The later rounds of the search lowered the first round's top by over 0.1 eV in 161 of 791 voids. In 5% of hops the motion across the top is chiefly the host's, so the barrier of the guest's own step may differ. In 15 cases, a search twice as hard from another seed moved 90 solution energies by a mean of 0.24 eV (31% of their mean size): 22 down and 14 up by over 0.1 eV, and at worst by 2.0. It moved 88 barriers by a mean of 0.29 eV (22% of their mean size): 22 down and 24 up by over 0.1 eV, and at worst by 2.5. It moved those 15 cases' mean barriers by a mean of 0.16 eV (12% of their mean size). Going from the one k-point to the mesh moved 1309 barriers of voids and vacancies by a mean of 0.05 eV (5% of their mean size), and a 3×3×3 mesh then moved 16 voids' barriers by a mean of 0.02 eV (1% of their mean size). VASP's r²SCAN, on the same structures, differed from 23 barriers by a mean of 0.005 eV (0.5% of their mean size). The test of a top's order left 13 voids' barriers unchanged, 12 of them in metallic glasses. Three more, in trial cells of nitrides, gave no comparison, as the repeat found a lower start. No larger cell was tried.", "the_host": {"cells": "3 periodic cells with no surface, chosen from four or five for a low energy and no strong Bragg peak, though so small a cell can be partly ordered or demixed. Learned potentials quenched them from the melt (NEP89, under 1 GPa, at about 600 K/ps; PET-MAD-S 1.6 at about 3000 K/ps), with springs to keep hot anions from pairing. The learned PET-MAD-S 1.6 annealed each briefly and kept whichever of 460 or more local disturbances, swaps of unlike atoms among them, lowered it, and r²SCAN relaxed it to about zero stress. Such a glass can still settle further, and a deposited film can be more porous, less pure or crystalline.", "atoms_in_a_cell": {"N": 36, "Ta": 72}, "in_r²SCAN_without_spin": {"density_g_cm3": 14.87, "one_cell's_rough_bulk_modulus_GPa": 240, "states_at_the_Fermi_level_per_eV_and_atom": 0.42, "mean_Bader_charges_e": {"N": -1.76, "Ta": 0.88}}}, "over_the_voids": {"top_over_the_element_eV": {"count": 6, "mean": {"r²SCAN": 2.78, "PBEsol": 2.59, "RPBE": 2.66}, "r²SCAN's_range": [0.8, 3.72], "r²SCAN's_standard_error": 0.45, "methods'_agreement_beyond_0.05_eV": {"on_each_member's_sign": {"agree": 6, "disagree": 0}, "on_each_pair's_order": {"agree": 14, "disagree": 1}}}}, "voids": [{"cell": 1, "top_over_the_element_eV": {"r²SCAN": 3.58, "PBEsol": 3.39, "RPBE": 3.61}, "in_r²SCAN": {"start's_distance_from_the_void_Å": 1.4, "at_the_start": {"neighbours": {"N": {"count": 5, "shortest_Å": 2.26, "mean_Å": 2.46}, "Ta": {"count": 11, "shortest_Å": 3.05, "mean_Å": 3.39}}, "charge_e": 1.83, "volume_Å³": 14.1, "moment_μB": 0.0, "atoms_near": "N 1.34 1.80 0.26; N 2.11 -0.98 -0.25; N -0.68 -0.57 -2.17; N -1.60 1.71 0.56; N 0.65 0.25 2.85; Ta 1.58 -0.69 -2.52; Ta -2.53 0.40 1.80; Ta -0.31 3.26 0.35; Ta 3.30 0.64 0.21; Ta 1.59 -2.98 -0.06; Ta -0.82 -1.36 3.01; Ta 1.47 2.07 2.28; Ta -0.66 -2.65 -2.09; Ta 2.23 -1.09 2.47; Ta -2.99 1.70 -0.97"}, "host_atoms_displaced_over_1_Å_at_the_start": {"N": 1, "Ta": 3}, "rise_in_the_cell's_pressure_on_insertion_GPa": 3.24, "estimated_change_at_a_relaxed_volume_eV": {"solution_energy": -0.21, "barrier": 0.04}, "at_the_top": {"neighbours": {"N": {"count": 5, "shortest_Å": 2.29, "mean_Å": 2.45}, "Ta": {"count": 10, "shortest_Å": 2.66, "mean_Å": 3.21}}, "charge_e": 1.51, "volume_Å³": 13.4, "moment_μB": 0.0, "atoms_near": "N 1.18 1.55 -1.20; N -1.87 1.19 -0.74; N 0.42 -0.65 2.22; N 1.87 -1.13 -1.04; Ta -2.39 -0.95 -0.70; Ta 1.34 2.33 0.73; Ta 2.10 -1.44 1.20; N -0.74 -0.67 -2.71; Ta 1.17 0.15 -2.79; Ta -1.29 -1.95 2.08; Ta -0.68 2.87 -1.11; Ta 3.31 0.55 -0.82; N 0.52 2.16 2.73"}, "moving_most_across_the_top": "Ta, 2.7 Å from the guest", "at_the_end": {"neighbours": {"N": {"count": 5, "shortest_Å": 2.2, "mean_Å": 2.43}, "Ta": {"count": 10, "shortest_Å": 2.64, "mean_Å": 3.2}}, "charge_e": 1.52, "volume_Å³": 13.1, "moment_μB": 0.0}, "jump_Å": 2.43, "neighbours_left_behind": 7, "other_atoms_that_moved_over_1_Å": ["Ta 2.2", "Ta 1.7", "N 1.1"], "band": [[0.0, 0.0], [0.2, 0.43], [0.5, 0.67], [0.6, 0.8], [0.6, 1.2], [0.8, 2.37], [1.1, 3.31], [1.4, 4.52], [1.8, 4.21], [2.2, 3.78], [2.4, 3.48]], "moved_with_spin": false, "rise_in_the_cell's_pressure_from_start_to_top_GPa": -0.3}}, {"cell": 1, "doubts": ["Some of these results are doubtful; see the notes after them."], "top_over_the_element_eV": {"r²SCAN": 2.35, "PBEsol": 2.1, "RPBE": 2.25}, "in_r²SCAN": {"start's_distance_from_the_void_Å": 0.2, "at_the_start": {"neighbours": {"N": {"count": 3, "shortest_Å": 2.24, "mean_Å": 2.31}, "Ta": {"count": 13, "shortest_Å": 2.83, "mean_Å": 3.24}}, "charge_e": 1.41, "volume_Å³": 13.2, "moment_μB": 0.0, "atoms_near": "N -0.13 1.30 -1.82; N -0.65 -1.09 1.96; N -1.20 -1.26 -1.60; Ta 1.64 -1.86 1.36; Ta -2.36 -1.57 0.05; Ta -0.82 2.70 -0.45; Ta 0.81 0.48 2.73; Ta 2.12 1.38 -1.58; Ta 0.15 -0.37 -3.03; Ta -2.37 0.49 -2.16; Ta 2.63 -1.60 -1.23; Ta 1.59 2.79 0.99; Ta -0.11 -3.11 -1.27; Ta -2.21 0.35 2.54; N 3.09 1.41 0.34"}, "host_atoms_displaced_over_1_Å_at_the_start": {"N": 1}, "rise_in_the_cell's_pressure_on_insertion_GPa": 3.23, "estimated_change_at_a_relaxed_volume_eV": {"solution_energy": -0.21, "barrier": -0.1}, "at_the_top": {"neighbours": {"N": {"count": 3, "shortest_Å": 2.31, "mean_Å": 2.34}, "Ta": {"count": 13, "shortest_Å": 2.74, "mean_Å": 3.26}}, "charge_e": 1.43, "volume_Å³": 13.6, "moment_μB": 0.0, "atoms_near": "N -0.08 1.41 -1.83; N -1.01 -0.97 1.87; N -1.22 -1.09 -1.72; Ta -2.37 -1.39 -0.04; Ta 2.54 -0.81 0.98; Ta 0.84 0.63 2.74; Ta -0.78 2.81 -0.48; Ta 2.15 1.48 -1.57; Ta 0.15 -0.21 -3.11; Ta -0.16 -2.97 -1.42; Ta -2.35 0.69 -2.21; Ta -2.25 0.53 2.47; Ta 1.60 2.89 1.01; Ta 2.74 -1.51 -1.51; N 3.14 1.54 0.39"}, "moving_most_across_the_top": "Ta, 2.8 Å from the guest", "at_the_end": {"neighbours": {"N": {"count": 2, "shortest_Å": 2.37, "mean_Å": 2.42}, "Ta": {"count": 12, "shortest_Å": 2.82, "mean_Å": 3.21}}, "charge_e": 1.32, "volume_Å³": 14.5, "moment_μB": 0.0}, "jump_Å": 2.38, "neighbours_left_behind": 10, "other_atoms_that_moved_over_1_Å": ["Ta 2.5"], "band": [[0.0, 0.0], [0.2, 0.46], [0.2, 1.18], [0.4, 0.67], [0.5, 0.1], [0.5, -0.14], [1.3, 0.43], [1.8, 0.37], [1.9, 0.8], [2.2, 0.8], [2.4, 0.34]], "band's_warnings": ["neb_end_point"], "other_bands'_tops_eV": ["1.67", "1.67", "2.12 (unfinished)", "4.84 (unfinished)"], "moved_with_spin": false, "rise_in_the_cell's_pressure_from_start_to_top_GPa": 0.69}, "notes_on_the_results": {"doubts": ["The motion across the top is chiefly that of other atoms, so the barrier of the hopping atom's own step may differ."]}}, {"cell": 2, "top_over_the_element_eV": {"r²SCAN": 3.37, "PBEsol": 3.19, "RPBE": 3.27}, "in_r²SCAN": {"start's_distance_from_the_void_Å": 3.9, "at_the_start": {"neighbours": {"N": {"count": 5, "shortest_Å": 2.36, "mean_Å": 2.58}, "Ta": {"count": 13, "shortest_Å": 2.63, "mean_Å": 3.27}}, "charge_e": 1.47, "volume_Å³": 13.2, "moment_μB": 0.0, "atoms_near": "N 1.20 1.89 -0.73; N 0.58 0.04 2.37; N -0.74 -2.26 0.83; N -2.52 -0.39 -0.19; Ta 1.99 1.21 1.22; Ta -1.59 -0.93 -2.00; N -0.29 0.31 -3.01; Ta -2.50 1.48 0.91; Ta 0.39 -2.97 -0.75; Ta 1.25 -2.01 2.07; Ta -0.30 3.19 0.12; Ta -2.29 -1.27 1.87; Ta 2.85 -1.70 -0.36; Ta 1.27 -1.13 -2.88; Ta 2.90 0.87 -1.68; Ta 0.31 2.34 -2.68"}, "host_atoms_displaced_over_1_Å_at_the_start": {"N": 5}, "rise_in_the_cell's_pressure_on_insertion_GPa": 3.75, "estimated_change_at_a_relaxed_volume_eV": {"solution_energy": -0.28, "barrier": -0.27}, "at_the_top": {"neighbours": {"N": {"count": 4, "shortest_Å": 2.28, "mean_Å": 2.61}, "Ta": {"count": 14, "shortest_Å": 2.87, "mean_Å": 3.43}}, "charge_e": 1.5, "volume_Å³": 14.8, "moment_μB": 0.0, "atoms_near": "N -1.19 -1.73 -0.88; N 1.74 -1.25 1.40; N -0.90 -0.42 2.44; Ta 1.34 2.41 -0.78; Ta -1.72 -2.00 1.15; N 2.47 0.61 -1.51; Ta 1.01 0.81 2.69; Ta 0.45 -2.99 0.40; N -2.51 1.53 1.29; Ta 3.20 -0.61 0.00; Ta -1.35 1.85 -2.38; Ta -0.03 -2.14 -2.55; Ta -1.30 3.05 0.62; Ta -2.63 -0.67 -2.09"}, "moving_most_across_the_top": "the guest", "at_the_end": {"neighbours": {"N": {"count": 4, "shortest_Å": 2.28, "mean_Å": 2.36}, "Ta": {"count": 13, "shortest_Å": 3.04, "mean_Å": 3.34}}, "charge_e": 1.63, "volume_Å³": 13.7, "moment_μB": 0.0}, "jump_Å": 2.8, "neighbours_left_behind": 10, "other_atoms_that_moved_over_1_Å": ["Ta 2.8", "Ta 2.2", "N 1.5", "N 1.2"], "band": [[0.0, 0.0], [0.1, 0.49], [0.2, 0.8], [0.1, 0.65], [0.4, 1.33], [1.2, 1.73], [1.5, 2.03], [2.0, 2.42], [2.7, 1.86], [2.8, 1.88], [2.8, 0.66]], "other_bands'_tops_eV": ["3.86 (unfinished)", "5.42 (unfinished)"], "moved_with_spin": false, "rise_in_the_cell's_pressure_from_start_to_top_GPa": 1.51}}, {"cell": 2, "took_the_site_of_a_host_atom": "N", "top_over_the_element_eV": {"r²SCAN": 3.72, "PBEsol": 3.45, "RPBE": 3.51}, "in_r²SCAN": {"start's_distance_from_the_void_Å": 1.3, "at_the_start": {"neighbours": {"N": {"count": 6, "shortest_Å": 2.35, "mean_Å": 2.61}, "Ta": {"count": 14, "shortest_Å": 2.81, "mean_Å": 3.39}}, "charge_e": 1.51, "volume_Å³": 13.5, "moment_μB": 0.0, "atoms_near": "N -0.32 2.01 -1.17; N -0.30 -2.39 -0.70; N -1.03 -0.04 2.33; N -2.47 -0.74 0.06; N 2.03 1.42 0.96; Ta -1.49 -1.96 1.35; Ta -0.34 0.68 -2.74; Ta 1.12 -0.04 2.63; Ta 2.95 -0.07 -0.08; N 2.20 -1.47 -1.51; Ta 1.83 2.20 -1.18; N -2.68 1.80 -0.36; Ta -1.17 3.00 0.52; Ta -2.14 -1.93 -1.61; Ta -2.83 0.81 1.51; Ta 1.64 -2.96 -0.14; Ta 0.66 -2.12 -2.81"}, "host_atoms_displaced_over_1_Å_at_the_start": {"N": 1}, "rise_in_the_cell's_pressure_on_insertion_GPa": 3.43, "estimated_change_at_a_relaxed_volume_eV": {"solution_energy": -0.23, "barrier": -0.26}, "at_the_top": {"neighbours": {"N": {"count": 2, "shortest_Å": 2.18, "mean_Å": 2.28}, "Ta": {"count": 14, "shortest_Å": 2.77, "mean_Å": 3.35}}, "charge_e": 1.47, "volume_Å³": 14.6, "moment_μB": 0.0, "atoms_near": "N -1.67 -0.13 1.39; N 1.82 1.53 -0.20; Ta 2.46 -0.16 -1.26; Ta -1.99 -2.10 0.10; Ta 0.15 0.68 2.88; Ta 0.97 2.18 -1.94; N -0.94 -2.43 -1.75; Ta 0.78 3.00 0.96; Ta 0.32 -2.72 1.78; N 1.58 -1.65 -2.47; Ta -1.81 2.83 -0.58; Ta 2.83 1.08 1.58; Ta 0.93 -3.13 -1.14; Ta -1.16 0.41 -3.28; Ta -3.46 0.61 0.39"}, "moving_most_across_the_top": "Ta, 3.0 Å from the guest", "at_the_end": {"neighbours": {"N": {"count": 3, "shortest_Å": 2.29, "mean_Å": 2.35}, "Ta": {"count": 14, "shortest_Å": 2.96, "mean_Å": 3.33}}, "charge_e": 1.53, "volume_Å³": 14.1, "moment_μB": 0.0}, "jump_Å": 2.09, "neighbours_left_behind": 9, "other_atoms_that_moved_over_1_Å": ["Ta 2.6", "Ta 1.5"], "band": [[0.0, 0.0], [0.2, 0.59], [0.1, 0.97], [0.1, 1.24], [0.2, 1.14], [0.5, 2.0], [1.0, 2.84], [1.3, 3.03], [1.5, 2.12], [2.0, 1.08], [2.1, 0.99]], "other_bands'_tops_eV": ["3.35 (unfinished)"], "moved_with_spin": false, "rise_in_the_cell's_pressure_from_start_to_top_GPa": 1.55}}, {"cell": 3, "doubts": ["Some of these results are doubtful; see the notes after them."], "top_over_the_element_eV": {"r²SCAN": 0.8, "PBEsol": 0.31, "RPBE": 0.8}, "host_settled_by_eV": {"r²SCAN": 1.27}, "in_r²SCAN": {"start's_distance_from_the_void_Å": 0.3, "at_the_start": {"neighbours": {"N": {"count": 5, "shortest_Å": 2.22, "mean_Å": 2.41}, "Ta": {"count": 11, "shortest_Å": 2.84, "mean_Å": 3.12}}, "charge_e": 1.59, "volume_Å³": 12.0, "moment_μB": 0.0, "atoms_near": "N 1.69 -0.99 1.04; N -1.59 1.29 -0.93; N -1.59 0.05 1.62; N 1.55 1.31 -1.06; Ta -1.52 2.17 1.02; Ta -0.82 -2.43 -1.26; Ta 0.31 -0.06 2.92; N 0.36 2.30 1.94; Ta 1.26 -0.20 -2.80; Ta -0.04 2.29 -2.07; Ta 3.07 0.40 0.03; Ta -1.82 -0.06 -2.51; Ta 0.34 -2.57 1.71; Ta -2.59 -1.64 1.00; Ta 2.30 -2.37 -0.58; N 1.07 -2.47 -2.32; Ta 1.57 3.23 0.09"}, "host_atoms_displaced_over_1_Å_at_the_start": {"N": 2, "Ta": 1}, "rise_in_the_cell's_pressure_on_insertion_GPa": 2.39, "estimated_change_at_a_relaxed_volume_eV": {"solution_energy": -0.22, "barrier": -0.03}, "at_the_top": {"neighbours": {"N": {"count": 4, "shortest_Å": 2.12, "mean_Å": 2.55}, "Ta": {"count": 12, "shortest_Å": 2.73, "mean_Å": 3.34}}, "charge_e": 1.45, "volume_Å³": 14.0, "moment_μB": 0.0, "atoms_near": "N -0.09 1.66 -1.32; N -0.17 -0.69 2.09; Ta 0.54 -2.14 -1.61; Ta 0.14 2.66 0.66; N -2.80 -0.52 -0.01; Ta -0.37 0.26 -2.93; Ta -1.99 -1.82 1.31; N 2.86 -0.66 0.68; Ta 1.50 -2.13 1.52; Ta 1.84 0.31 2.58; N -1.24 -2.93 -0.69; Ta -1.19 0.90 2.93; N 2.86 1.59 -1.37; Ta -2.61 -1.60 -1.87"}, "moving_most_across_the_top": "the guest", "at_the_end": {"neighbours": {"N": {"count": 3, "shortest_Å": 2.14, "mean_Å": 2.24}, "Ta": {"count": 11, "shortest_Å": 2.75, "mean_Å": 3.2}}, "charge_e": 1.53, "volume_Å³": 13.3, "moment_μB": 0.0}, "jump_Å": 2.41, "neighbours_left_behind": 8, "other_atoms_that_moved_over_1_Å": ["Ta 1.3", "N 1.2"], "band": [[0.0, 0.0], [0.1, 0.17], [0.1, 0.19], [0.2, 0.27], [0.3, 0.32], [0.9, 1.0], [1.5, 1.65], [2.1, 1.15], [2.4, 0.93]], "other_bands'_tops_eV": ["1.65", "1.71"], "moved_with_spin": false, "rise_in_the_cell's_pressure_from_start_to_top_GPa": 0.21}, "notes_on_the_results": {"doubts": ["The host settled by 1.3 eV around this guest, so its cell is no longer quite the one that other guests met."]}}, {"cell": 3, "took_the_site_of_a_host_atom": "Ta", "top_over_the_element_eV": {"r²SCAN": 2.89, "PBEsol": 3.13, "RPBE": 2.53}, "in_r²SCAN": {"start's_distance_from_the_void_Å": 2.2, "at_the_start": {"neighbours": {"N": {"count": 5, "shortest_Å": 2.22, "mean_Å": 2.43}, "Ta": {"count": 11, "shortest_Å": 2.98, "mean_Å": 3.26}}, "charge_e": 1.76, "volume_Å³": 12.9, "moment_μB": 0.0, "atoms_near": "N -1.57 -0.52 -1.49; N -0.39 2.15 -0.66; N 1.05 -2.01 -0.45; N 0.03 1.13 2.11; N -2.40 -0.09 1.68; Ta -0.75 -2.47 -1.49; Ta 2.01 0.46 2.22; Ta 0.91 2.78 0.98; Ta -0.81 -0.85 2.87; Ta 2.79 1.22 -0.74; Ta -1.86 1.61 -2.02; Ta -2.59 -1.91 0.55; Ta 0.36 -3.00 1.28; Ta 3.06 -1.36 -0.01"}, "host_atoms_displaced_over_1_Å_at_the_start": {"Ta": 2}, "rise_in_the_cell's_pressure_on_insertion_GPa": 4.0, "estimated_change_at_a_relaxed_volume_eV": {"solution_energy": -0.33, "barrier": -0.41}, "at_the_top": {"neighbours": {"N": {"count": 5, "shortest_Å": 2.19, "mean_Å": 2.46}, "Ta": {"count": 11, "shortest_Å": 2.88, "mean_Å": 3.33}}, "charge_e": 1.74, "volume_Å³": 13.7, "moment_μB": 0.0, "atoms_near": "N -0.82 -0.16 -2.02; N -0.28 -1.32 1.78; N 0.81 2.23 -0.65; N 1.93 -1.75 0.37; N -2.71 0.22 0.52; Ta 1.60 2.00 1.31; Ta -2.19 -1.75 0.73; Ta 1.76 -0.75 2.29; Ta -0.62 2.03 -2.33; Ta -0.82 -2.39 -2.00; Ta 2.28 1.39 -1.98; Ta -2.86 -0.04 -1.71; Ta 0.41 -3.19 0.97; N 1.09 -2.08 -2.67"}, "moving_most_across_the_top": "the guest", "at_the_end": {"neighbours": {"N": {"count": 4, "shortest_Å": 2.19, "mean_Å": 2.37}, "Ta": {"count": 14, "shortest_Å": 3.04, "mean_Å": 3.41}}, "charge_e": 1.76, "volume_Å³": 13.4, "moment_μB": 0.0}, "jump_Å": 4.06, "neighbours_left_behind": 13, "other_atoms_that_moved_over_1_Å": ["Ta 3.2"], "band": [[0.0, 0.0], [0.3, 0.31], [1.1, 0.76], [1.4, 1.16], [1.6, 1.84], [1.9, 2.02], [2.6, 2.71], [3.3, 2.23], [3.5, 1.88], [3.7, 0.81], [4.1, 0.41]], "moved_with_spin": false, "rise_in_the_cell's_pressure_from_start_to_top_GPa": 2.05}}], "run_times": ["a search for paths on the learned potential PET-MAD-S 1.6 (109 atoms): 3,037 s on 16 vCPUs (AMD EPYC).", "r²SCAN relaxations and elastic bands in our DFT code, for a guest in a void, 10 runs (109 atoms): 1,082 to 7,133 s each on 16 vCPUs (AMD EPYC 9755, Intel Xeon, Intel Xeon 6975P-C, Intel Xeon Platinum 8259CL).", "searches for saddles and their ends with a learned potential, and not DFT, 7 runs (109 atoms): 3 to 104 s each on one shared H100.", "searches for lower electronic states, and single points in r²SCAN, PBEsol and RPBE, in our DFT code, 4 runs (109 atoms): 4,915 to 9,263 s each on 16 vCPUs (AMD EPYC, AMD EPYC 9755, Intel Xeon).", "a search for paths on the learned potential PET-MAD-S 1.6, 2 runs (109 atoms): 1,204 to 1,355 s each on 4 vCPUs (AMD EPYC, Intel Xeon).", "r²SCAN relaxations and elastic bands in our DFT code, for a guest in a void, 2 runs (109 atoms): 61 to 165 s each on one H100.", "searches for lower electronic states, and single points in r²SCAN, PBEsol and RPBE, in our DFT code, 4 runs (108 to 109 atoms): 52 to 159 s each on one H100.", "r²SCAN relaxation of an element's crystal in our DFT code (2 atoms): 22 s on 8 vCPUs (AMD EPYC).", "PBEsol relaxation of an element's crystal in our DFT code (2 atoms): 14 s on 8 vCPUs (AMD EPYC).", "RPBE relaxation of an element's crystal in our DFT code (2 atoms): 13 s on 8 vCPUs (AMD EPYC).", "searches for lower electronic states, and single points in r²SCAN, PBEsol and RPBE, in our DFT code, 2 runs (108 atoms): 59 to 64 s each on one H200."]}